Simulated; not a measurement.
{"formula": "NaAg2CrBr6", "space_group": "R3", "property": "Bader charges", "method": {"name": "r²SCAN+U+rVV10 (U = 1 eV on Cr), with Bader's analysis of the density", "program": "our DFT code", "known_error": "In our tests on over 100 crystals, our DFT code's and VASP's mean charges of an element differed by 0.01 e in the median, and by about 0.3 e at most, in perchlorates, where our DFT code's match a calculation with all the electrons."}, "notes": ["A Bader charge is not an oxidation state: in a salt it's usually smaller, and in an alloy it also counts how the atoms share the space.", "Our own script averages the atoms' charges, and gives any maximum of the density on a bond between two like atoms of a non-metal or metalloid to those atoms.", "The remaining notes are on the crystal's structure and ground state.", "In our tests on five chlorides and bromides, the gap in r²SCAN with a U was up to 1.5 eV too narrow.", "r²SCAN+U+rVV10 can choose the wrong magnetic order, or give one to a crystal that really has none."], "values": {"mean_charges_e": {"Na": 0.87, "Ag": 0.53, "Cr": 1.5, "Br": -0.57}, "mean_basin_volumes_Å3": {"Na": 9.3, "Ag": 20.9, "Cr": 10.3, "Br": 33.1}}, "structure": {"cell": {"a": 6.98, "c": 18.47}, "sites": [["Na", "3a", 0, 0, 0], ["Ag", "3a", 0, 0, 0.1949], ["Ag", "3a", 0, 0, 0.711], ["Cr", "3a", 0, 0, 0.5073], ["Br", "9b", 0.0454, 0.3576, 0.096], ["Br", "9b", 0.0391, 0.6604, 0.2548]], "relaxed_in": "r²SCAN+U+rVV10 (U = 1 eV on Cr)", "starting_structure": "a calculated one from the Alexandria database"}, "ground_state": {"method": "r²SCAN+U+rVV10", "program": "our DFT code", "energy_above_hull_meV_per_atom": 48, "magnetic_order": "ferromagnetic"}, "run_times": {"this_property": ["Our DFT code, r²SCAN+U+rVV10 single point with Bader charges (10 atoms, 256 k-points, spin-polarised): 39 s on 16 vCPUs (Intel Xeon)."]}}